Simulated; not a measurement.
{"formula": "ScMgNiZn", "space_group": "F-43m", "property": "relaxed structure and formation energy", "method": {"name": "r²SCAN", "program": "dft", "known_error": "On alloys and other crystals with few anions or none in our tests, it missed measured formation enthalpies by 0.05 eV per atom and volumes by 1.5% on average. Its competing phases and elements may have used any of our builds. Put on one zero, their energies agreed within 0.13 meV per atom in nine of ten, but about one magnetic run in fifty ended in another state."}, "notes": ["A learned potential took the relaxation's first steps, and DFT finished it. No distortion of lower symmetry was looked for, except any that an order of spins or orbitals brings, so the crystal may be unstable against one.", "The hull is built from a list of measured and predicted phases of these elements, in the same method. Most of those were relaxed by a learned potential and then loosely by DFT, which in a few left the potential's cell as it was.", "In our tests the cohesive energies of 22 transition metals missed by 0.4 eV per atom on average, and a compound carries its elements' errors in proportion.", "The states at the Fermi level are averaged over about 0.1 eV.", "Our list of phases has no other structure of this formula, so none was compared.", "This is the lowest state found from five collinear starts."], "values": {"formation_energy_eV_per_atom": -0.283, "energy_above_hull_meV_per_atom": 78, "cohesive_energy_eV_per_atom": 3.25, "band_gap_eV": 0.0, "states_at_fermi_level_per_eV_per_atom": 0.58, "unenhanced_sommerfeld_coefficient_mJ_per_K2_per_mol_of_atoms": 1.36, "density_g_per_cm3": 5.01, "volume_Å3_per_atom": 16.02, "magnetic_order": "none", "dimensions_of_bonding": 3, "is_polar": false, "nearest_neighbours_Å": {"Mg–Ni": 2.75, "Sc–Ni": 2.75, "Sc–Zn": 2.75}, "neighbours": {"Sc": "4 Ni at 2.75 Å, 4 Zn at 2.75 Å and 6 Mg at 3.18 Å", "Mg": "4 Ni at 2.75 Å, 4 Zn at 2.75 Å and 6 Sc at 3.18 Å", "Ni": "4 Sc at 2.75 Å, 4 Mg at 2.75 Å and 6 Zn at 3.18 Å", "Zn": "4 Sc at 2.75 Å, 4 Mg at 2.75 Å and 6 Ni at 3.18 Å"}, "lowest_mixture_of_other_formulas": [{"formula": "ScNiZn", "space_group": "Cmcm", "share_of_atoms": 0.75, "formation_energy_eV_per_atom": -0.48, "structure_is_by_analogy": true}, {"formula": "Mg", "share_of_atoms": 0.25}], "energy_above_that_mixture_meV_per_atom": 78}, "structure": {"cell": {"a": 6.352}, "sites": [["Sc", "4a", 0, 0, 0], ["Mg", "4b", 0.5, 0.5, 0.5], ["Ni", "4c", 0.25, 0.25, 0.25], ["Zn", "4d", 0.75, 0.75, 0.75]], "relaxed_in": "r²SCAN", "before_relaxation": {"source": "a calculated one from the Open Quantum Materials Database", "space_group": "F-43m", "cell": {"a": 6.382}, "sites": [["Sc", "4a", 0, 0, 0], ["Mg", "4b", 0.5, 0.5, 0.5], ["Ni", "4c", 0.25, 0.25, 0.25], ["Zn", "4d", 0.75, 0.75, 0.75]]}}, "notes_on_the_results": {"notes": ["The formation energy is relative to hcp Sc (ferromagnetic in r²SCAN, unlike the real metal; the moments lower that metal by about 40 meV per Sc atom), hcp Mg, ferromagnetic fcc Ni and hcp Zn."]}, "run_times": {"relaxation_and_ground_state": ["The learned potential PET-OMat, first guess at the structure, which DFT may not use (4 atoms): 8 s on 4 vCPUs (AMD EPYC).", "r²SCAN single point, 7 runs: from 4 s (4 atoms, 8×8×8 k-mesh, light settings) to 22 s (8 atoms, 256 k-points, spin-polarised, light settings) on 4 vCPUs (AMD EPYC), summing to 73 s.", "r²SCAN single point, 2 runs (8 atoms, 1,728 k-points, spin-polarised): 23 to 26 s each on 16 vCPUs (AMD EPYC).", "r²SCAN relaxation, 3 runs (4 atoms, 4 steps): from 7 s (8×8×8 k-mesh) to 19 s (3,456 k-points) on 4 vCPUs (AMD EPYC), summing to 41 s.", "r²SCAN single point with band energies (4 atoms, 9×9×9 k-mesh, bands at 132 k-points): 7 s on 4 vCPUs (AMD EPYC).", "Together these used 22 vCPU-minutes."]}}